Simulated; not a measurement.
{"material": "amorphous SiO₂/largely crystalline HfO₂ with an oxide layer of 50% Ca and 50% Pb", "family": "dipole layers between amorphous silica and largely crystalline hafnia", "design": {"dopant": "Ca", "codopant": "Pb", "share": 50}, "added_cations_1e14_per_cm2": {"Ca": 3.63, "Pb": 3.63}, "method": "Learned potentials made this structure. NEP89 quenched the two films, and PET-MAD relaxed them, and then, with every mass set to 25 u, melted the middle of the stack at 5000 K, held it at 3200 K for 4.5 ps, cooled it to 1400 K in 9 ps and then to 100 K, and relaxed it. r²SCAN at 500 eV (PAW, Γ point, dipole correction) then relaxed it for up to 12 steps, towards 0.12 eV/Å. Atoms tagged 0 stayed where the potentials put them, and those tagged 2 moved as one body. The undoped stacks' and crystalline oxides' values were calculated beforehand in the DFT code, with the same PAW files. A threshold shift is the vacuum step of a blank, which is the same stack with a layer of HfO₂, less this stack's.", "check_against_measurements": "This method missed its check: for six elements, differences between mean shifts were 0.32 V off, where 0.25 was allowed and predicting no change gives 0.44. That supports a large change's direction, and not its size. The other quantities are unchecked. No measured shift was compared for Ca. No measured shift was compared for Pb.", "limits": "There is no silicon channel, gate metal or fixed charge, and the layer was put at the interface by hand. The potentials have no explicit long-range electrostatics. PET-MAD's energies favour large dipoles more than r²SCAN's do, so it probably exaggerates differences between layers. The slab's free faces can set its gap. The melt's height is fixed by an assumed volume for each oxide, which the added thickness mostly repeats.", "note": "This is one small glass. Its step scatters from glass to glass by 0.6 to 1.2 V, depending on the layer, so only the mean of many is a prediction. A state's shares are as the DFT code divides it among the atoms, and another division would give other shares.", "zero_of_the_shifts": "The blank only adds HfO₂ to HfO₂, which should shift nothing, yet its vacuum step lies 0.26 ± 0.05 V from that of the stack with no layer, for an unknown cause. So the zero of these shifts is unsure by about that much, and those from the blank were mostly more negative than the measured ones.", "threshold_shift_of_all_cells_V": {"mean": -0.841, "standard_error": 0.073, "cells": 128, "mean_from_the_stack_with_no_layer": -0.576}, "r2SCAN": {"vacuum_step_hafnia_less_silica_eV": -1.27, "slab_gap_eV": 2.763, "highest_filled_state_shares": {"Si": 0.01, "O": 0.7, "Hf": 0.01, "Pb": 0.26, "Ca": 0.01}, "lowest_empty_state_shares": {"Si": 0.03, "O": 0.38, "Hf": 0.0, "Pb": 0.58, "Ca": 0.01}, "threshold_shift_V": -1.132, "largest_force_left_eV_per_angstrom": 0.222, "dopants": {"Ca": {"effective_coordination_number": 4.58, "oxygen_bond_angstrom": 2.289, "share_of_its_oxygens_on_Si": 0.44, "share_of_its_oxygens_on_Hf": 0.56}, "Pb": {"effective_coordination_number": 3.06, "oxygen_bond_angstrom": 2.309, "share_of_its_oxygens_on_Si": 0.58, "share_of_its_oxygens_on_Hf": 0.42}}, "Si_O_Si_bridges": 42, "oxygens_on_one_Si": 12, "O_O_bonds": 0}, "structure_from_the_learned_potentials": {"cell_angstrom": [10.5, 10.5, 29.0], "elements": "Si O O O O O Si Si Si O O Si O O O O Si O Si O O Si Si O O O Si O O Si O O Si Si O Si O Si O O Si Si Si O O O O O Si O O O O O O O O O Si O O O Si O Si O Si O O O Si O Hf Hf Hf O O O O O O O O O O O O Hf Hf Hf O O Hf Hf Hf O Hf Hf O Hf Hf O O O O O Hf O O O Hf Hf O Hf O O O Hf O Hf O O O O O O O O Hf O O O O O O Hf Hf Hf O Hf O O O O O O Pb O O Pb Ca Pb Pb O Ca Ca O Ca O O", "tags": "1110001011101001010110000001010001111000110010010101001010110110100101012222112221122111111211222121212111221111211122122111122222122121222111221111111111111111", "positions_angstrom": [[8.792, 6.66, 11.003], [8.954, 5.497, 9.846], [2.399, 7.037, 12.331], [1.648, 9.165, 5.561], [3.771, 7.743, 5.183], [7.476, 1.032, 5.824], [3.046, 3.475, 15.2], [8.667, 5.42, 8.237], [0.294, 2.859, 16.282], [2.805, 9.539, 11.559], [5.034, 3.074, 11.429], [5.131, 8.196, 5.97], [0.036, 0.173, 10.078], [7.151, 5.95, 8.117], [3.136, 3.356, 7.126], [4.812, 7.704, 12.084], [9.757, 3.975, 6.215], [2.92, 4.56, 19.104], [4.71, 3.02, 7.098], [3.796, 1.092, 10.161], [3.537, 3.701, 13.592], [0.182, 9.459, 6.177], [2.316, 7.725, 5.88], [6.136, 0.165, 7.846], [9.752, 8.157, 5.84], [8.655, 4.036, 7.404], [6.038, 0.501, 6.287], [6.324, 1.229, 16.301], [9.465, 2.635, 5.41], [2.996, 0.66, 11.522], [4.958, 1.707, 6.16], [1.26, 6.576, 5.46], [10.224, 6.617, 6.025], [5.703, 2.544, 15.644], [0.912, 2.59, 17.867], [5.057, 2.1, 10.089], [9.942, 1.468, 16.256], [5.891, 5.716, 7.128], [1.317, 1.88, 8.428], [0.708, 3.971, 6.932], [6.601, 10.307, 9.365], [4.592, 2.602, 12.947], [0.189, 0.71, 8.587], [9.818, 6.382, 7.596], [9.003, 2.465, 13.215], [0.458, 9.828, 7.753], [9.933, 0.17, 5.461], [6.418, 1.196, 10.272], [9.016, 1.282, 6.178], [1.881, 4.225, 9.36], [6.062, 6.858, 5.954], [8.147, 9.919, 9.609], [9.345, 1.273, 7.798], [4.539, 5.926, 8.02], [3.432, 7.575, 9.843], [2.402, 7.455, 7.49], [7.253, 7.168, 11.159], [9.585, 5.311, 5.287], [3.324, 7.954, 11.413], [1.587, 2.804, 15.259], [4.741, 8.423, 7.541], [5.912, 2.492, 13.924], [9.38, 9.666, 10.644], [5.104, 2.772, 8.643], [6.223, 8.389, 11.554], [5.697, 9.625, 5.464], [1.774, 3.389, 7.997], [9.695, 8.042, 10.604], [5.662, 4.224, 6.529], [3.998, 1.1, 12.777], [3.788, 7.325, 8.296], [5.781, 9.135, 10.125], [4.414, 4.571, 23.377], [7.914, 9.824, 23.395], [6.164, 1.907, 22.28], [7.914, 0.792, 22.003], [2.666, 7.306, 20.224], [9.866, 7.611, 16.541], [6.166, 8.529, 23.764], [4.415, 3.318, 21.792], [7.918, 8.573, 21.81], [9.466, 6.114, 12.347], [9.299, 10.093, 12.177], [6.162, 5.718, 23.81], [6.161, 0.472, 23.816], [4.077, 2.363, 15.706], [6.204, 2.085, 20.145], [2.614, 6.086, 17.574], [4.481, 8.206, 19.625], [6.282, 5.773, 17.367], [6.089, 7.287, 20.258], [4.414, 0.791, 21.995], [7.898, 3.759, 19.624], [0.901, 3.791, 19.622], [4.414, 9.825, 23.392], [0.914, 0.792, 21.996], [0.914, 4.572, 23.382], [6.326, 0.971, 18.324], [4.416, 8.571, 21.808], [2.481, 0.815, 18.412], [7.913, 4.571, 23.38], [9.965, 4.148, 15.891], [2.664, 0.475, 23.813], [9.752, 2.258, 20.037], [4.33, 1.77, 18.321], [4.475, 6.793, 18.062], [2.666, 7.161, 22.289], [9.661, 3.279, 23.756], [8.122, 10.345, 18.206], [9.665, 4.821, 19.922], [4.382, 3.294, 19.687], [1.149, 8.668, 19.752], [9.667, 8.531, 23.766], [9.6, 6.368, 18.176], [7.554, 7.353, 17.791], [0.514, 10.443, 18.981], [7.915, 6.046, 21.997], [9.663, 1.91, 22.284], [1.429, 7.722, 18.039], [9.666, 7.162, 22.29], [2.666, 5.72, 23.81], [3.174, 4.868, 15.971], [2.958, 9.766, 19.515], [9.812, 7.607, 19.84], [2.475, 2.204, 20.123], [2.665, 3.28, 23.748], [0.91, 3.319, 21.798], [9.665, 0.474, 23.817], [2.664, 1.908, 22.278], [7.914, 3.319, 21.795], [6.147, 3.982, 16.18], [9.664, 5.72, 23.81], [0.916, 6.044, 21.996], [0.792, 5.237, 18.047], [0.915, 8.57, 21.808], [9.552, 1.172, 18.26], [0.914, 9.826, 23.391], [6.165, 7.162, 22.288], [6.163, 3.277, 23.749], [1.173, 8.682, 16.148], [5.92, 4.484, 19.136], [6.085, 6.712, 15.581], [4.416, 6.044, 21.992], [2.664, 8.532, 23.762], [6.7, 9.399, 12.651], [1.714, 1.616, 11.677], [8.499, 4.353, 14.189], [0.473, 9.172, 14.412], [8.121, 5.011, 17.972], [0.224, 0.93, 13.624], [4.132, 6.648, 14.357], [7.73, 8.416, 15.854], [1.188, 3.881, 11.358], [2.565, 7.341, 15.793], [0.371, 7.847, 12.739], [7.699, 8.678, 19.596], [7.901, 2.386, 18.215], [7.446, 0.952, 12.646], [5.645, 9.698, 18.931], [2.102, 10.365, 16.74]]}, "structure_after_r2SCAN": {"cell_angstrom": [10.5, 10.5, 29.0], "elements": "Si O O O O O Si Si Si O O Si O O O O Si O Si O O Si Si O O O Si O O Si O O Si Si O Si O Si O O Si Si Si O O O O O Si O O O O O O O O O Si O O O Si O Si O Si O O O Si O Hf Hf Hf O O O O O O O O O O O O Hf Hf Hf O O Hf Hf Hf O Hf Hf O Hf Hf O O O O O Hf O O O Hf Hf O Hf O O O Hf O Hf O O O O O O O O Hf O O O O O O Hf Hf Hf O Hf O O O O O O Pb O O Pb Ca Pb Pb O Ca Ca O Ca O O", "tags": "1110001011101001010110000001010001111000110010010101001010110110100101012222112221122111111211222121212111221111211122122111122222122121222111221111111111111111", "positions_angstrom": [[8.773, 6.661, 11.056], [8.949, 5.549, 9.845], [2.324, 6.988, 12.238], [1.648, 9.165, 5.561], [3.771, 7.743, 5.183], [7.476, 1.032, 5.824], [2.68, 3.652, 14.81], [8.667, 5.42, 8.237], [-0.032, 3.02, 15.903], [2.786, 9.529, 11.553], [4.955, 3.078, 11.261], [5.131, 8.196, 5.97], [0.006, 0.121, 10.066], [7.151, 5.95, 8.117], [3.136, 3.356, 7.126], [4.727, 7.646, 12.032], [9.757, 3.975, 6.215], [2.617, 4.763, 18.661], [4.71, 3.02, 7.098], [3.869, 0.944, 10.062], [3.213, 3.765, 13.209], [0.182, 9.459, 6.177], [2.316, 7.725, 5.88], [6.136, 0.165, 7.846], [9.752, 8.157, 5.84], [8.655, 4.036, 7.404], [6.038, 0.501, 6.287], [5.956, 1.43, 16.004], [9.465, 2.635, 5.41], [3.004, 0.633, 11.416], [4.958, 1.707, 6.16], [1.26, 6.576, 5.46], [10.224, 6.617, 6.025], [5.309, 2.783, 15.456], [0.609, 2.794, 17.479], [5.081, 2.01, 10.02], [9.655, 1.605, 15.896], [5.891, 5.716, 7.128], [1.317, 1.88, 8.428], [0.708, 3.971, 6.932], [6.637, 10.242, 9.338], [4.398, 2.708, 12.746], [0.189, 0.71, 8.587], [9.818, 6.382, 7.596], [8.611, 2.491, 13.122], [0.458, 9.828, 7.753], [9.933, 0.17, 5.461], [6.464, 1.146, 10.237], [9.016, 1.282, 6.178], [1.901, 4.251, 9.336], [6.062, 6.858, 5.954], [8.168, 9.73, 9.38], [9.345, 1.273, 7.798], [4.539, 5.926, 8.02], [3.403, 7.595, 9.813], [2.402, 7.455, 7.49], [7.224, 7.14, 11.236], [9.585, 5.311, 5.287], [3.246, 7.951, 11.366], [1.217, 3.0, 14.829], [4.741, 8.423, 7.541], [5.642, 2.811, 13.791], [9.28, 9.659, 10.587], [5.104, 2.772, 8.643], [6.172, 8.341, 11.624], [5.697, 9.625, 5.464], [1.774, 3.389, 7.997], [9.666, 8.066, 10.825], [5.662, 4.224, 6.529], [4.01, 1.129, 12.663], [3.788, 7.325, 8.296], [5.824, 9.131, 10.2], [4.091, 4.799, 23.008], [7.591, 10.052, 23.026], [5.84, 2.135, 21.912], [7.591, 1.02, 21.634], [2.334, 7.52, 19.869], [9.575, 7.773, 16.196], [5.842, 8.757, 23.396], [4.092, 3.546, 21.424], [7.594, 8.801, 21.441], [9.379, 5.968, 12.37], [8.821, 10.374, 11.921], [5.838, 5.946, 23.441], [5.837, 0.7, 23.448], [3.684, 2.567, 15.418], [5.887, 2.302, 19.784], [2.234, 6.266, 17.169], [4.136, 8.418, 19.255], [5.954, 6.026, 17.136], [5.742, 7.497, 19.876], [4.091, 1.019, 21.626], [7.568, 3.951, 19.273], [0.569, 3.99, 19.253], [4.09, 10.053, 23.023], [0.59, 1.02, 21.627], [0.59, 4.8, 23.014], [6.007, 1.162, 18.007], [4.093, 8.798, 21.44], [2.184, 1.039, 18.053], [7.589, 4.799, 23.012], [9.63, 4.32, 15.58], [2.341, 0.703, 23.444], [9.465, 2.453, 19.661], [4.025, 1.993, 17.983], [4.084, 7.025, 17.653], [2.342, 7.389, 21.921], [9.337, 3.507, 23.387], [7.802, 10.549, 17.879], [9.334, 5.017, 19.565], [4.064, 3.527, 19.327], [0.831, 8.877, 19.39], [9.344, 8.759, 23.397], [9.225, 6.555, 17.834], [7.282, 7.547, 17.504], [0.204, 10.611, 18.519], [7.591, 6.274, 21.628], [9.34, 2.138, 21.916], [1.198, 7.962, 17.667], [9.342, 7.39, 21.922], [2.342, 5.948, 23.441], [2.777, 5.087, 15.508], [2.628, 9.997, 19.176], [9.508, 7.816, 19.475], [2.156, 2.442, 19.756], [2.342, 3.507, 23.379], [0.586, 3.547, 21.43], [9.342, 0.702, 23.448], [2.341, 2.136, 21.91], [7.59, 3.547, 21.426], [5.652, 4.2, 16.086], [9.34, 5.947, 23.442], [0.592, 6.272, 21.628], [0.456, 5.455, 17.702], [0.591, 8.798, 21.44], [9.226, 1.37, 17.888], [0.591, 10.054, 23.022], [5.841, 7.39, 21.92], [5.84, 3.505, 23.381], [0.829, 8.995, 15.878], [5.615, 4.746, 18.91], [5.838, 6.9, 15.322], [4.092, 6.272, 21.623], [2.341, 8.76, 23.394], [6.541, 9.264, 12.846], [1.771, 1.646, 11.482], [8.104, 4.424, 13.92], [0.065, 9.341, 14.12], [7.784, 5.173, 17.612], [-0.102, 1.0, 13.222], [3.901, 6.817, 14.16], [7.409, 8.622, 15.492], [1.153, 3.873, 11.294], [2.012, 7.532, 15.269], [0.397, 7.373, 13.216], [7.373, 8.89, 19.252], [7.587, 2.582, 17.858], [7.053, 0.948, 12.718], [5.311, 9.891, 18.563], [1.923, 10.611, 16.354]]}, "run_times": ["melt and quench of 2 cells with the learned potential PET-MAD, 64 runs (160 atoms): 2,418 to 5,605 s each on 4 vCPUs (AMD EPYC, Intel Xeon).", "r²SCAN relaxation, 128 runs (160 atoms): 101 to 1,026 s each on 16 vCPUs (AMD EPYC, Intel Xeon).", "HSE06 single point, 4 runs (160 atoms): 413 to 654 s each on 16 vCPUs (AMD EPYC)."]}